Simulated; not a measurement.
{"formula": "RbBiSnS3", "space_group": "P2_1/m", "property": "one free layer's structure and bands, and the energy to peel it off the crystal", "method": {"name": "r²SCAN+rVV10, with HSE06 for the gap that is marked so", "program": "dft", "known_error": "In our tests its exfoliation energies lay within the wide scatter of measurements for three crystals and 35% under the one measurement for a fourth, the gaps of 11 monolayers were on average a fifth narrower than tunnelling spectra give on a substrate (which itself narrows them), and the ionisation energies of three dichalcogenides were within 0.15 eV of the usual values on a substrate, so that with the narrow gaps their affinities came out 0.4 to 0.6 eV too large, while wide-gap BN's ionisation energy was 1.5 eV too small. Those tests were all without HSE06."}, "notes": ["X lies along the layer's a, and Y along its b.", "Here k is in the reciprocal vectors of the layer's cell.", "The layer's other figures leave out spin–orbit coupling.", "The layer was relaxed with about 14 Å of vacuum between its images, keeping its symmetry, and wasn't tested for distortions or unstable vibrations. Its cell is converged to about 0.3% by its stress, with any steps made between relaxations in fixed cells.", "The space group and the ground state are the bulk crystal's, as are the sizes of the errors in the later notes, though their warnings about the method hold for the layer too.", "The remaining notes are on the crystal's structure and ground state.", "Without spin–orbit coupling, the gap in r²SCAN+rVV10 of a compound of Pb, Bi or Po can be far wider than the real one, as it is in PbTe and Bi₂Te₃.", "With spin–orbit coupling a gap in r²SCAN+rVV10 is usually too narrow, so it needn't be nearer the real one than the gap without."], "caution": "Some of these results are doubtful; see the notes after them.", "values": {"exfoliation_energy_meV_per_Å2": 24.1, "exfoliation_energy_meV_per_atom": 63, "layer_band_gap_eV": 1.84, "layer_gap_is_direct": null, "layer_least_direct_gap_eV": 1.89, "layer_least_direct_gap_at": "Y", "layer_band_gap_hse06_eV": 2.21, "layer_band_gap_with_spin_orbit_eV": 1.42, "layer_ionisation_energy_eV": 5.2, "layer_electron_affinity_eV": 3.36, "layer_magnetic_order": "none", "layer_thickness_between_outermost_nuclei_Å": 10.12, "layer_strain_when_freed_percent": {"least": -0.4, "greatest": 1.0}, "layer_spacing_in_the_crystal_Å": 11.15, "shortest_contact_between_layers_Å": 3.44}, "structure": {"free_layer": {"layer_group_in_its_standard_setting": "p2_1/m11", "cell": {"a": 3.977, "b": 7.985, "gamma": 90.0}, "columns": ["element", "x", "y", "height_Å"], "atoms": [["Rb", 0.25, 0.9959, -2.083], ["Rb", 0.75, 0.0041, 2.083], ["Bi", 0.25, 0.4935, -1.688], ["Bi", 0.75, 0.5065, 1.688], ["Sn", 0.75, 0.4969, -5.059], ["Sn", 0.25, 0.5031, 5.059], ["S", 0.25, 0.3158, -4.133], ["S", 0.75, 0.686, -2.97], ["S", 0.75, 0.2861, -0.553], ["S", 0.25, 0.7139, 0.553], ["S", 0.25, 0.314, 2.97], ["S", 0.75, 0.6842, 4.133]], "relaxed_in": "r²SCAN+rVV10"}, "bulk_crystal": {"cell": {"a": 7.904, "b": 3.993, "c": 11.703, "beta": 107.71}, "sites": [["Rb", "2e", 0.0866, 0.25, 0.1851], ["Bi", "2e", 0.5716, 0.25, 0.1514], ["Sn", "2e", 0.2906, 0.25, 0.5428], ["S", "2e", 0.2636, 0.25, 0.9507], ["S", "2e", 0.5664, 0.25, 0.7334], ["S", "2e", 0.8511, 0.25, 0.3727]], "relaxed_in": "r²SCAN+rVV10", "starting_structure": "a calculated one from the Alexandria database"}}, "ground_state": {"method": "r²SCAN+rVV10", "program": "dft", "energy_above_hull_meV_per_atom": 34, "magnetic_order": "none"}, "notes_on_the_results": {"notes": ["The layer's gap comes out indirect, with its valence top at a point near k = (0.15, 0.08) and its conduction bottom at Y, but by under 0.1 eV, too little for the method to settle.", "In HSE06, by the DFT code, at the same positions and without spin–orbit coupling, the layer's gap is 2.21 eV, direct or nearly so. The crystal's gap in HSE06 is 1.89 eV.", "In the DFT code's r²SCAN+rVV10, the layer's gap is 1.42 eV with spin–orbit coupling and 1.84 eV without.", "The shortest contact between the crystal's layers is Sn–S, which may be partly a chemical bond, unlike those in the van der Waals crystals of our tests.", "The remaining notes are on the crystal's structure and ground state.", "The crystal's relaxation moved far from the starting structure."]}, "run_times": {"this_property": ["r²SCAN+rVV10 single point, 8 runs (12 atoms): from 17 s (54 k-points) to 35 s (18 k-points, cell with vacuum) on 4 vCPUs (Intel Xeon), summing to 3.1 min.", "r²SCAN+rVV10 single point (12 atoms, 54 k-points): 6 s on 16 vCPUs (AMD EPYC).", "r²SCAN+rVV10 relaxation in a fixed cell, 4 runs (12 atoms, 18 k-points, cell with vacuum): from 9 s to 15 s (both of those: 4 steps) on 16 vCPUs, summing to 45 s.", "r²SCAN+rVV10 single point with band energies, 4 runs (12 atoms, 18 k-points, cell with vacuum): from 12 s (bands at 34 k-points) to 19 s (bands at 48 k-points) on 16 vCPUs, summing to 57 s.", "HSE06 single point with band energies (12 atoms, 18 k-points, bands at 3 k-points, cell with vacuum): 46 s on 32 vCPUs (Intel Xeon).", "HSE06 single point with band energies (12 atoms, 30 k-points, bands at 6 k-points): 28 s on 16 vCPUs (Intel Xeon).", "r²SCAN+rVV10+SOC single point with band energies, 2 runs (12 atoms, 15 k-points, cell with vacuum): 21 s (with a search for the band edges over many further k-points) and 32 s (bands at 14 k-points) on 16 vCPUs.", "Together these used 87 vCPU-minutes."]}}